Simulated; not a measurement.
{"formula": "Nb3MoGa", "space_group": "Imma", "property": "plasma frequency and Fermi velocity", "method": {"name": "r²SCAN", "program": "The DFT code and BoltzTraP2 26.3.1", "known_error": "In our tests on 28 metals, its plasma frequencies missed the measured ones by 13% in the median and were mostly too high, most of all in the magnets Fe and FeSn, at 1.7 and 2.6 times the measured."}, "notes": ["BoltzTraP2 interpolated the bands from 5375 irreducible k-points. The sums over the Fermi surface are at 300 K, without spin–orbit coupling. The plasma frequency is Drude's, unscreened. All electrons are taken to have one mean free path λ, which isn't calculated. Correlations that make electrons heavier are left out."], "values": {"plasma_frequency_eV": 2.7, "rms_fermi_velocity_1e5_m_per_s": 2.92, "resistivity_times_mean_free_path_1e-16_ohm_m2": 22.5, "lowest_plasma_frequency_eV": 2.33, "highest_plasma_frequency_eV": 2.87, "resistivity_times_mean_free_path_along_best_axis_1e-16_ohm_m2": 20.2, "resistivity_times_mean_free_path_along_worst_axis_1e-16_ohm_m2": 26.5}, "structure": {"cell": {"a": 4.731, "b": 15.029, "c": 9.483}, "sites": [["Nb", "8h", 0, 0.0507, 0.1276], ["Nb", "8h", 0, 0.1538, 0.8725], ["Nb", "8h", 0, 0.1546, 0.3776], ["Mo", "8h", 0, 0.0543, 0.6235], ["Ga", "4e", 0, 0.25, 0.1249], ["Ga", "4e", 0, 0.25, 0.6249]], "relaxed_in": "r²SCAN", "starting_structure": "a calculated one from the Alexandria database"}, "ground_state": {"method": "r²SCAN", "program": "dft", "energy_above_hull_meV_per_atom": 105, "magnetic_order": "none"}, "notes_on_the_results": {"notes": ["The plasma frequency is 2.87 eV along a, 2.85 along c and 2.33 along b, with a root mean square of 2.70. On their own k-mesh, these sums have 0.55 states per eV and atom at the Fermi level.", "The resistivity times λ is 20.2 × 10⁻¹⁶ Ω m² along c, 21.8 along a and 26.5 along b, with a harmonic mean of 22.5."]}, "run_times": {"this_property": ["r²SCAN single point with band energies, 19 runs (20 atoms, 135 k-points): from 10 s (bands at 48 k-points) to 2.2 min (bands at 768 k-points) on 16 vCPUs, summing to 23 min.", "BoltzTraP2, band interpolation and Boltzmann transport, 5 runs (20 atoms, 11 bands): from 4 s (120 irreducible k-points) to 29 s (2,037 irreducible k-points) on 4 vCPUs (AMD EPYC), summing to 49 s.", "BoltzTraP2, band interpolation and Boltzmann transport (20 atoms, 11 bands, 5,375 irreducible k-points): 1.8 min on 32 vCPUs (AMD EPYC).", "Together these used 7.1 vCPU-hours."]}}